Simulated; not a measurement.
{"formula": "LiVCl3", "space_group": "C2/m", "property": "magnetocrystalline anisotropy and orbital moments", "method": {"name": "r²SCAN with spin–orbit coupling, in the projected form, by second variation", "program": "dft", "known_error": "On insulators with first-row d³ or high-spin d⁵ ions in our tests, it missed the measured anisotropy by up to 0.35 meV per magnetic atom. On eight of those in the DFT code, second variation missed by up to 0.13 meV, which was half of that crystal's measured value, and gave the wrong sign for one with a tiny anisotropy. r²SCAN has no unique form for spins that can tilt. On 60 random magnets with small cells, in the DFT code but with older PAW data and coarser k-meshes, the spin–orbit part in its multicollinear form, which we trust less, differed from the projected form's by a median of 21%, and had the other sign for 6. In the projected form, second variation came within 10% of self-consistent runs for 56 of the 58 of those that had both."}, "notes": ["These values belong to the calculated collinear order, which may well not be the real one, and another order would have others.", "Spin–orbit coupling is added to the collinear state by second variation. In r²SCAN the spin moments within atomic spheres are V ±2.47 μB. This calculation leaves out the U, so its moments and gap differ from the ground state's. Without spin–orbit coupling, and on a rough k-mesh, the gap is about 2.7 eV.", "The anisotropy is for 0 K, and includes the dipolar energy. We haven't tested the orbital moments against measurements.", "The remaining notes are on the crystal's structure and ground state.", "In our tests on five chlorides and bromides, the gap in r²SCAN with a U was up to 1.5 eV too narrow.", "r²SCAN+U can choose the wrong magnetic order, or give one to a crystal that really has none."], "caution": "Some of these results are doubtful; see the notes after them.", "values": {"anisotropy_constant_MJ_per_m3": 0.026, "anisotropy_energy_meV_per_magnetic_atom": 0.018, "easy_axis": "[0.32 0 1]", "hard_axis": "[1 0 0.08]", "direction_is_clear_of_the_known_error": false, "orbital_moments_μB": {"spins along [0.32 0 1]": {"V": -0.024}, "spins along b": {"V": -0.023}}}, "structure": {"cell": {"a": 6.422, "b": 11.018, "c": 6.511, "beta": 112.88}, "sites": [["Li", "4i", 0.1458, 0, 0.3456], ["V", "4g", 0, 0.3312, 0], ["Cl", "4i", 0.2579, 0, 0.7552], ["Cl", "8j", 0.2305, 0.3238, 0.7675]], "relaxed_in": "r²SCAN+U (U = 1 eV on V)", "starting_structure": "a calculated one from the Alexandria database"}, "ground_state": {"method": "r²SCAN+U", "program": "dft", "energy_above_hull_meV_per_atom": 23, "magnetic_order": "antiferromagnetic"}, "notes_on_the_results": {"notes": ["In the calculated order, spins are opposed in all of the V–V pairs at 3.68 Å and in all at 3.72 Å. The real crystal's pattern can be another.", "The easiest direction comes out as [0.32 0 1]. Spins along b cost 0.0175 meV per magnetic atom more, and along [1 0 0.08], the hardest, 0.0210. The barrier between the first two is K = 0.0265 MJ/m³. K is less than semilocal functionals usually miss by in an insulator, so which direction is easier isn't settled.", "In meV per magnetic atom, the energy along b less that along [0.32 0 1] is made of +0.0028 from spin–orbit coupling in second variation and +0.0147 from the dipolar fields between the atoms (without a sample's shape). Half the change in each element's spin–orbit energy is Li +0.0000, V +0.0026, Cl +0.0003. That splits what two elements cause together equally between them, and would add up to the first part if second order were exact.", "Orbital moments are means over a site's atoms, projected on orthogonalised (Löwdin) atomic orbitals, in second variation, and positive where parallel to the atom's spin.", "The dipolar part is summed over the spin density of the run without spin–orbit coupling. It leaves out each atom's field on itself, taking an atom to be all the points that lie nearest to it. With touching spheres as the atoms, it would be +0.0148 meV per magnetic atom, in place of +0.0147.", "In its projected form, r²SCAN sees the spin density only along the direction that is being tested, so a tilt of the spins away from that direction has no exchange field.", "The finest k-mesh has 384 points, with a smearing of 0.05 eV. The directions are compared by their free energies at that smearing. The PAW data and the cutoff, of 429 eV, are the defaults of the DFT code."]}, "run_times": {"this_property": ["r²SCAN single point (10 atoms, 48 k-points, spin-polarised): 10 s on 4 vCPUs (Intel Xeon).", "NumPy and SciPy, dipolar sum over the spin density: 4 s on 4 vCPUs (Intel Xeon).", "r²SCAN single point with force-theorem magnetic anisotropy, continued from the converged state, 2 runs (10 atoms, 48 k-points, spin-polarised): 23 s and 69 s (384-point k-mesh for the non-self-consistent bands) on 4 vCPUs (Intel Xeon).", "Together these used 7.1 vCPU-minutes."]}}